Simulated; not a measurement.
{"material": "GaSb/CdSe on CdSe(110)", "family": "junctions between semiconductors of different families", "design": {"substrate": "CdSe", "face": "110", "first": "GaSb", "second": "CdSe"}, "junction": "GaSb/CdSe on CdSe(110)", "substrate": "CdSe", "face": "110", "method": "VASP. Each layer is strained to the substrate's lattice and relaxed in r²SCAN+rVV10. Its band edges are HSE06's, plus the shift that spin–orbit coupling gives the valence edge in r²SCAN. A superlattice of the two, relaxed in r²SCAN, lines them up. An alloy's conduction edge is the centre of its lowest unfolded valley.", "check_against_measurements": {"summary": "Against 14 measured junctions between families, the barrier for holes missed by 0.38 eV on average and by up to 0.75. Ten have germanium or its tin alloy as one side, six of them from one laboratory, and all ten steps came out too large in size. Only two join a III–V to a II–VI, and both came out about 0.2 eV too small. The other two, with silicon and copper chloride, came out 0.6 eV too small, and silicon-rich layers were left out of these rules after that was seen. Ten were measured on (001), where the offset depends on the interface's make-up, and all were calculated on (110). Barriers for electrons missed by 0.34 on average, their changes were no better than predicting none, and the gaps weren't scored.", "properties": {"barrier for holes": {"bar": "missed, with values 0.38 eV off on average against a bar of 0.34, though its error in a change is 0.17 where predicting no change has 0.49", "least_change_taken_as_resolved": "0.65 eV"}}, "failed": {"barrier for electrons": "an error in a change of 0.34 eV, against a bar of 0.17 and 0.33 for predicting no change"}}, "limits": "The atoms are at rest and the interfaces abrupt. Each layer is taken as coherent and uniform, whether or not it could be grown so. This method's gaps are mostly too small, by up to about 0.3 eV in cubic III–V compounds, 0.5 in cubic II–VI ones and 0.9 in ZnO, so it can close a narrow gap that is really open. Real interfaces between families mix and dope each other, which is left out.", "definition": "A barrier is the step in energy that a carrier meets in passing from the first layer into the second, as the mean of the superlattice's two interfaces. For electrons it is the second layer's conduction edge less the first's, and for holes the first layer's valence edge less the second's.", "barriers_eV": {"HSE06": {"electrons": -0.671, "holes": 1.375}, "HSE06 with spin–orbit coupling": {"electrons": -0.671, "holes": 1.482}}, "alignment_as_calculated": "of type III (a broken gap), with electrons in the second layer and holes in the first, whose edges overlap by 0.09 eV (within the method's error of touching)", "first_layer": {"material": "GaSb", "cell": "four atoms", "unstrained_a_by_Vegards_law_A": 6.109, "mean_strain_in_plane_percent": 0.1, "strain_along_growth_axis_percent": -0.06, "mean_tensile_stress_in_plane_GPa": 0.1, "mean_bond_lengths_A": {"Ga–Sb": 2.646}, "band_gap_eV": {"HSE06": 0.8, "HSE06 with spin–orbit coupling": 0.577}, "HSE06_valleys_above_conduction_edge_eV": {"Γ": [-0.0], "L": [0.19, 0.19, 0.21, 0.21], "Δ": [0.56, 0.56, 0.57], "X": [0.61, 0.61, 0.62]}, "r2SCAN_splitting_of_top_two_valence_bands_eV": 0.004, "structure_before_relaxing": {"cell_A": [[4.324, 0.0, 0.0], [0.0, 6.115, 0.0], [0.0, 0.0, 4.317]], "symbols": ["Ga", "Sb", "Ga", "Sb"], "positions_A": [[0.0, 0.0, 1.079], [0.0, 1.529, 3.238], [2.162, 3.058, 3.238], [2.162, 4.586, 1.079]]}, "structure_after_relaxing": {"cell_A": [[4.324, 0.0, 0.0], [0.0, 6.115, 0.0], [0.0, 0.0, 4.317]], "symbols": ["Ga", "Sb", "Ga", "Sb"], "positions_A": [[0.0, 0.0, 1.079], [0.0, 1.529, 3.238], [2.162, 3.058, 3.238], [2.162, 4.586, 1.079]]}}, "second_layer": {"material": "CdSe", "cell": "four atoms", "unstrained_a_by_Vegards_law_A": 6.115, "mean_strain_in_plane_percent": 0.0, "strain_along_growth_axis_percent": 0.0, "mean_tensile_stress_in_plane_GPa": -0.0, "mean_bond_lengths_A": {"Cd–Se": 2.648}, "band_gap_eV": {"HSE06": 1.504, "HSE06 with spin–orbit coupling": 1.387}, "HSE06_valleys_above_conduction_edge_eV": {"Γ": [0.0], "L": [1.85, 1.85, 1.85, 1.85], "X": [2.48, 2.48, 2.48], "Δ": [2.58, 2.58, 2.58]}, "r2SCAN_splitting_of_top_two_valence_bands_eV": 0.0, "structure_before_relaxing": {"cell_A": [[4.324, 0.0, 0.0], [0.0, 6.115, 0.0], [0.0, 0.0, 4.324]], "symbols": ["Cd", "Se", "Cd", "Se"], "positions_A": [[0.0, 0.0, 1.081], [0.0, 1.529, 3.243], [2.162, 3.058, 3.243], [2.162, 4.586, 1.081]]}, "structure_after_relaxing": {"cell_A": [[4.324, 0.0, 0.0], [0.0, 6.115, 0.0], [0.0, 0.0, 4.324]], "symbols": ["Cd", "Se", "Cd", "Se"], "positions_A": [[0.0, 0.0, 1.081], [0.0, 1.529, 3.243], [2.162, 3.058, 3.243], [2.162, 4.586, 1.081]]}}, "superlattice_before_relaxing": {"cell_A": [[4.324, 0.0, 0.0], [0.0, 6.115, 0.0], [0.0, 0.0, 34.565]], "symbols": ["Ga", "Sb", "Ga", "Sb", "Ga", "Sb", "Ga", "Sb", "Ga", "Sb", "Ga", "Sb", "Ga", "Sb", "Ga", "Sb", "Cd", "Se", "Cd", "Se", "Cd", "Se", "Cd", "Se", "Cd", "Se", "Cd", "Se", "Cd", "Se", "Cd", "Se"], "positions_A": [[0.0, 0.0, 1.079], [0.0, 1.529, 3.238], [2.162, 3.058, 3.238], [2.162, 4.586, 1.079], [0.0, 0.0, 5.396], [0.0, 1.529, 7.555], [2.162, 3.058, 7.555], [2.162, 4.586, 5.396], [0.0, 0.0, 9.714], [0.0, 1.529, 11.872], [2.162, 3.058, 11.872], [2.162, 4.586, 9.714], [0.0, 0.0, 14.031], [0.0, 1.529, 16.189], [2.162, 3.058, 16.189], [2.162, 4.586, 14.031], [0.0, 0.0, 18.35], [0.0, 1.529, 20.512], [2.162, 3.058, 20.512], [2.162, 4.586, 18.35], [0.0, 0.0, 22.674], [0.0, 1.529, 24.836], [2.162, 3.058, 24.836], [2.162, 4.586, 22.674], [0.0, 0.0, 26.998], [0.0, 1.529, 29.16], [2.162, 3.058, 29.16], [2.162, 4.586, 26.998], [0.0, 0.0, 31.322], [0.0, 1.529, 33.484], [2.162, 3.058, 33.484], [2.162, 4.586, 31.322]]}, "superlattice_after_relaxing": {"cell_A": [[4.324, 0.0, 0.0], [0.0, 6.115, 0.0], [0.0, 0.0, 34.565]], "symbols": ["Ga", "Sb", "Ga", "Sb", "Ga", "Sb", "Ga", "Sb", "Ga", "Sb", "Ga", "Sb", "Ga", "Sb", "Ga", "Sb", "Cd", "Se", "Cd", "Se", "Cd", "Se", "Cd", "Se", "Cd", "Se", "Cd", "Se", "Cd", "Se", "Cd", "Se"], "positions_A": [[0.0, 0.127, 1.104], [0.0, 1.744, 3.207], [2.162, 3.274, 3.27], [2.162, 4.742, 1.094], [0.0, 0.205, 5.365], [-0.0, 1.734, 7.531], [2.162, 3.26, 7.578], [2.162, 4.793, 5.424], [-0.0, 0.202, 9.686], [-0.0, 1.733, 11.843], [2.162, 3.26, 11.9], [2.162, 4.791, 9.735], [-0.0, 0.213, 13.999], [-0.0, 1.682, 16.175], [2.162, 3.183, 16.163], [2.162, 4.799, 14.059], [-0.0, -0.099, 18.29], [-0.0, 1.315, 20.543], [2.162, 2.837, 20.476], [2.162, 4.422, 18.312], [-0.0, -0.21, 22.707], [-0.0, 1.323, 24.859], [2.162, 2.855, 24.81], [2.162, 4.374, 22.64], [0.0, -0.202, 27.026], [0.0, 1.317, 29.196], [2.162, 2.847, 29.13], [2.162, 4.38, 26.978], [0.0, -0.221, 31.359], [0.0, 1.367, 33.521], [2.162, 2.96, 33.544], [2.162, 4.373, 31.292]]}, "run_times": ["r²SCAN+rVV10 relaxation of a strained layer in VASP, 2 runs (4 atoms): 75 to 78 s each on 16 vCPUs (AMD EPYC, Intel Xeon).", "r²SCAN and HSE06 levels of a strained layer in VASP, 2 runs (4 atoms): 154 to 160 s each on 16 vCPUs (AMD EPYC).", "r²SCAN levels of a strained layer, without and with spin–orbit coupling, in VASP, 2 runs (4 atoms): 60 to 86 s each on 16 vCPUs (AMD EPYC).", "r²SCAN relaxation of the superlattice in VASP (32 atoms): 2,328 s on 16 vCPUs (AMD EPYC)."]}